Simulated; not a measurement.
{"formula": "MgV2Ni9", "space_group": "P4/mmm", "property": "relaxed structure and formation energy", "method": {"name": "r²SCAN", "program": "dft", "known_error": "On alloys and other crystals with few anions or none in our tests, it missed measured formation enthalpies by 0.05 eV per atom and volumes by 1.5% on average. Its competing phases and elements may have used any of our builds. Put on one zero, their energies agreed within 0.13 meV per atom in nine of ten, but about one magnetic run in fifty ended in another state."}, "notes": ["A learned potential took the relaxation's first steps, and DFT finished it. No distortion of lower symmetry was looked for, except any that an order of spins or orbitals brings, so the crystal may be unstable against one.", "The hull is built from a list of measured and predicted phases of these elements, in the same method. Most of those were relaxed by a learned potential and then loosely by DFT, which in a few left the potential's cell as it was.", "In our tests the cohesive energies of 22 transition metals missed by 0.4 eV per atom on average, and a compound carries its elements' errors in proportion.", "The states at the Fermi level are averaged over about 0.1 eV.", "A label such as Ni1 counts that element's sites, in the structure's order.", "The formation energy is relative to hcp Mg, bcc V and ferromagnetic fcc Ni.", "Our list of phases has no other structure of this formula, so none was compared."], "structure": {"cell": {"a": 3.543, "c": 10.615}, "sites": [["Mg", "1a", 0, 0, 0], ["V", "2g", 0, 0, 0.33], ["Ni", "1c", 0.5, 0.5, 0], ["Ni", "2e", 0, 0.5, 0.5], ["Ni", "2h", 0.5, 0.5, 0.3389], ["Ni", "4i", 0, 0.5, 0.1775]], "relaxed_in": "r²SCAN", "before_relaxation": {"source": "a calculated one from the Alexandria database", "space_group": "P4/mmm", "cell": {"a": 3.581, "c": 10.757}, "sites": [["Mg", "1a", 0, 0, 0], ["V", "2g", 0, 0, 0.33], ["Ni", "1c", 0.5, 0.5, 0], ["Ni", "2e", 0, 0.5, 0.5], ["Ni", "2h", 0.5, 0.5, 0.3389], ["Ni", "4i", 0, 0.5, 0.1774]]}}, "values": {"formation_energy_eV_per_atom": -0.182, "energy_above_hull_meV_per_atom": 9, "cohesive_energy_eV_per_atom": 4.59, "band_gap_eV": 0.0, "states_at_fermi_level_per_eV_per_atom": 0.24, "unenhanced_sommerfeld_coefficient_mJ_per_K2_per_mol_of_atoms": 0.57, "density_g_per_cm3": 8.16, "volume_Å3_per_atom": 11.1, "magnetic_order": "none", "dimensions_of_bonding": 3, "is_polar": false, "nearest_neighbours_Å": {"V–Ni": 2.4, "Ni–Ni": 2.46, "Mg–Ni": 2.51}, "neighbours": {"Mg": "12 Ni (4 at 2.51 and 8 at 2.59 Å) [cuboctahedron]", "V": "12 Ni (4 at 2.40, 4 at 2.51 and 4 at 2.53 Å) [cuboctahedron]", "Ni1": "4 Mg at 2.51 Å and 8 Ni at 2.59 Å [cuboctahedron]", "Ni2": "8 Ni (4 at 2.46 and 4 at 2.51 Å) and 4 V at 2.53 Å [cuboctahedron]", "Ni3": "8 Ni at 2.46 Å and 4 V at 2.51 Å [cuboctahedron]", "Ni4": "2 V at 2.40 Å, 8 Ni (2 at 2.46, 4 at 2.51 and 2 at 2.59 Å) and 2 Mg at 2.59 Å [cuboctahedron]"}, "shortest_distances_of_other_pairs_Å": {"Mg–V": 3.5, "Mg–Mg": 3.54, "V–V": 3.54}, "lowest_mixture_of_other_formulas": [{"formula": "VNi3", "space_group": "I4/mmm", "share_of_atoms": 0.667, "formation_energy_eV_per_atom": -0.223, "structure_is_from": "the Materials Project"}, {"formula": "MgNi2", "space_group": "P6_3/mmc", "share_of_atoms": 0.25, "formation_energy_eV_per_atom": -0.167, "structure_is_from": "the Materials Project"}, {"formula": "Ni", "share_of_atoms": 0.083}], "energy_above_that_mixture_meV_per_atom": 9}, "notes_on_the_results": {"notes": ["The relaxed crystal is itself among the listed phases, one from Alexandria.", "No lower state came from starting with parallel or opposed spins."]}, "run_times": {"relaxation_and_ground_state": ["The learned potential PET-OMat, first guess at the structure, which DFT may not use (12 atoms): 8 s on 4 vCPUs (AMD EPYC).", "r²SCAN single point, 7 runs (12 atoms): from 12 s (256 k-points, light settings) to 25 s (256 k-points, spin-polarised, light settings) on 4 vCPUs (AMD EPYC), summing to 2.3 min.", "r²SCAN single point, 4 runs (24 atoms, 128 k-points, spin-polarised, light settings): 12 to 18 s each on 16 vCPUs (AMD EPYC), summing to 62 s.", "r²SCAN relaxation (12 atoms, 288 k-points, 6 steps): 10 s on 16 vCPUs (AMD EPYC).", "r²SCAN single point with band energies (12 atoms, 324 k-points, bands at 164 k-points): 11 s on 16 vCPUs (AMD EPYC).", "Together these used 32 vCPU-minutes."]}}